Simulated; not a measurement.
{"formula": "Fe2NiSi", "space_group": "F-43m", "property": "surface energy and work function", "of": {"face": "(1 1 1)", "terminations": ["half a plane of Ni, with Fe at 0.81 Å beneath it as cut", "half a plane of Ni, with Si at 0.81 Å beneath it as cut"]}, "method": {"name": "r²SCAN on a slab", "program": "dft", "known_error": "In our r²SCAN tests on four faces of Fe and Ni, work functions were 0.25 to 1.0 eV too low, and Fe's mean surface energy matched measurement; other magnets' are untested."}, "notes": ["The slab was started in the crystal's magnetic order, and no other was tried at the face.", "The surface stress is rough: in our test on one face of a metal, it went from 0.8 to 1.9 N/m with the mesh and the thickness.", "The moments are sizes, for each element's outermost atoms, however deep those lie. Each is within a sphere whose radius is about 0.4 of its atom's shortest bond, so a change in that bond at the face changes the value by that alone.", "The cut leaves half of one plane on each side, and a face that ends in a whole plane can have very different values.", "The cut breaks 36.5 Fe–Ni (2.44 to 2.81 Å), 29.2 Fe–Si (2.44 to 2.81 Å), 14.6 Ni–Si (2.44 Å) and 7.3 Fe–Fe (2.44 Å) bonds per nm², for the two new faces together.", "The slab's two sides differ, so its energy and stress are their means, and any pair of numbers is in the order of the terminations.", "The slab is bare and stoichiometric. A learned potential (PET-OMat) chose its cut and starting positions, from which r²SCAN relaxed it, with its middle held. A reconstruction may have been missed, and no other thickness was tried.", "The remaining notes are on the crystal's structure and ground state.", "r²SCAN puts the magnetic metals Cr, Fe and Co too low in energy beside many of their compounds, so one that has been made can seem unstable, most of all where that element is among its competing phases.", "r²SCAN can give a metal moments that are too large, or that the real one lacks, and can choose the wrong order."], "structure": {"cell": {"a": 5.624}, "sites": [["Fe", "4a", 0, 0, 0], ["Fe", "4c", 0.25, 0.25, 0.25], ["Ni", "4b", 0.5, 0.5, 0.5], ["Si", "4d", 0.75, 0.75, 0.75]], "relaxed_in": "r²SCAN", "starting_structure": "a calculated one from the Materials Cloud three-dimensional crystals database, as copied in the data set Massive Atomic Diversity", "slab": {"atoms": 32, "thickness_A": 13.0, "surface_cell": {"a": 3.98, "b": 6.89, "gamma": 90.0}}}, "values": {"mean_surface_energy_J_per_m2": 2.51, "work_function_eV": [4.3, 4.55], "mean_tensile_surface_stress_averaged_over_directions_N_per_m": 2.5, "outer_atoms_move_out_from_slab_middle_A": [{"Ni": -0.34}, {"Ni": -0.24}], "moment_within_spheres_of_topmost_atoms_μB": [{"Ni": 0.57, "Fe": 3.1}, {"Ni": 0.12, "Fe": 1.96}], "their_moment_within_spheres_in_the_crystal_μB": [{"Ni": 0.58, "Fe": 2.9}, {"Ni": 0.58, "Fe": 2.09}]}, "ground_state": {"method": "r²SCAN", "program": "dft", "energy_above_hull_meV_per_atom": 13, "magnetic_order": "ferromagnetic"}, "notes_on_the_results": {"notes": ["Another cut of this face gives 2.37 J/m², as the mean of its two sides."]}, "run_times": {"this_property": ["The learned potential PET-OMat, first guess at the structure, which DFT may not use (4 atoms): 7 s on 4 vCPUs (AMD EPYC).", "The learned potential PET-OMat, screening and relaxations of candidate slabs, 3 runs (at most 96 atoms): from 26 s (1 face) to 80 s (7 faces) on 16 vCPUs (AMD EPYC), summing to 2.4 min.", "r²SCAN relaxation in a fixed cell, 5 runs (spin-polarised, cell with vacuum): from 29 s (16 atoms, 100 k-points, 4 steps) to 2.6 min (32 atoms, 60 k-points, 5 steps) on 16 vCPUs (AMD EPYC), summing to 6.8 min.", "r²SCAN single point, 7 runs (spin-polarised): from 28 s (16 atoms, 196 k-points, cell with vacuum) to 3.1 min (32 atoms, 112 k-points, cell with vacuum) on 16 vCPUs (AMD EPYC), summing to 11 min.", "r²SCAN single point, 3 runs (4 atoms, spin-polarised): from 83 s (3,920 k-points) to 4.0 min (4,620 k-points) on 4 vCPUs (AMD EPYC), summing to 7.1 min.", "Together these used 5.8 vCPU-hours.", "These runs were for 5 cuts of its faces together."]}}